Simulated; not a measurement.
{"formula": "ZnGa2S4", "space_group": "P-42m", "property": "point defect", "of": {"defect": "Zn on Ga's site"}, "method": {"name": "HSE06 supercell at one k-point, with the atoms held where r²SCAN left them after a search in PBEsol, and corrected for its size", "program": "VASP 6.6.1, with our DFT code for the band gap and the permittivities, and pydefect 0.10.1 for the correction", "known_error": "This sort of defect wasn't checked systematically, but donors' levels deeper than 0.1 eV were 0.3 eV from measured ones on average, and anion vacancies' 0.5 eV; it binds localised holes less deeply than our study in r²SCAN, by up to 2 eV in the widest gaps."}, "notes": ["Charges from +1 to −1 were calculated, in a supercell of 56 atoms whose images lie 10.8 Å apart. There, at one mean-value k-point, away from Γ, VASP relaxed nine defect structures with PBEsol, and then, with r²SCAN, the best at each charge that the defect held. A relaxation stops, often at its first step in the second functional, once it is predicted to gain under 4 meV more in the first or 8 meV in the second, and that gain is counted. One that runs out of steps may have up to 50 meV left. The size correction (after Kumagai and Oba) uses a static permittivity of 8.5 to 9.1 by axis.", "Only the nearest neighbours are listed, so longer bonds may be left out.", "The remaining notes are on the crystal's structure and ground state.", "A real form can lie above another if it is made at high pressure or temperature. DFT can also misrank two forms, as r²SCAN puts rutile above anatase, and hcp Co above bcc.", "The gap in r²SCAN is typically 20 to 30% too narrow, by our tests."], "caution": "Some of these results are doubtful; see the notes after them.", "structure": {"cell": {"a": 5.191, "c": 5.387}, "sites": [["Zn", "1a", 0, 0, 0], ["Ga", "2f", 0.5, 0, 0.5], ["S", "4n", 0.2621, 0.2621, 0.2453]], "relaxed_in": "r²SCAN", "starting_structure": "a calculated one from the Materials Project"}, "values": {"host_band_gap_eV": 3.17, "stable_charges": [0, -1], "further_charges_may_be_stable": true, "transition_levels": [{"charges": "0/-1", "above_valence_band_eV": 0.43, "below_conduction_band_eV": 2.75}]}, "ground_state": {"method": "r²SCAN", "program": "our DFT code", "energy_above_hull_meV_per_atom": 9, "magnetic_order": "none"}, "notes_on_the_results": {"notes": ["VASP then ran HSE06 on three of the defect's structures and on the perfect cell, with the atoms held. Those are the states that were stable in r²SCAN or might become so, and the hybrid hasn't tested any other charge. The valence-band top is the perfect cell's highest level, moved by r²SCAN's step from its k-point to the true top, and the gap of 3.2 eV is HSE06's by our DFT code.", "As the Fermi level rises through the gap, the defect's charge goes from 0 to −1. (0/−1) lies 0.43 eV above the valence-band top and 2.75 eV below the conduction-band bottom. No positive state was found to be stable in the gap (but no starting structure put a second hole into the first one's distortion).", "Counting from the valence-band top, the study from r²SCAN's energies, in the same gap, has (0/−1) at 0.72 eV. That study's energy at a charge of 0 isn't plain r²SCAN's, whose self-interaction tends to spread a carrier. The trapped hole's energy is taken from its orbital, as calculated in the same structure without that carrier.", "At a charge of −1, it has 4 S at 2.33 Å, where Ga had 4 S at 2.29 Å. At a charge of 0, with one unpaired electron and 52% of the atoms' spin on one S, it has 4 S at 2.29 to 2.37 Å, where Ga had 4 S at 2.29 Å.", "With self-interaction taken out, the study in r²SCAN traps a hole 0.72 eV from the valence-band top, at a charge of 0. Methods can differ by half an eV or more on such a carrier, even on one structure.", "HSE06 often makes so wide a gap too narrow, by a few tenths of an eV or, in the widest, by over 2 eV, so levels may lie further from one edge or both than is given, and one just inside the true gap may be missed.", "The remaining notes are on the crystal's structure and ground state.", "The crystal lies 9 meV per atom above another structure of this formula, one from the Materials Project in space group I-4."]}, "run_times": {"this_property": ["Our DFT code, r²SCAN single point (7 atoms, 54 k-points): 8 s on 4 vCPUs (Intel Xeon).", "Our DFT code, HSE06 single point with band energies, 2 runs (7 atoms, 54 k-points): 19 s (bands at 1 k-point) and 43 s (bands at 4 k-points) on 16 vCPUs (Intel Xeon).", "Our DFT code, r²SCAN single point with band energies (7 atoms, 128 k-points, bands at 4 k-points): 9 s on 4 vCPUs (Intel Xeon).", "Our DFT code, r²SCAN DFPT Γ-point phonons, permittivity and Born charges with their ground state (7 atoms, 96 k-points, further k-points of its own for the field's response): 44 s on 4 vCPUs (AMD EPYC 9R45).", "pydefect, finite-size charge corrections, 15 runs: 2 to 4 s each on 4 vCPUs, summing to 36 s.", "Its runs, timed or not, include those on the perfect crystal, and the semilocal search for the defect's structures."]}}